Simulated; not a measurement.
{"formula": "Ag2HgGeTe3Se", "space_group": "Cm", "property": "relaxed structure and formation energy", "method": {"name": "r²SCAN+rVV10", "program": "dft", "known_error": "On compounds with a large volume per atom in our tests, it missed measured formation enthalpies by 0.06 eV per atom and volumes by 1.7% on average. Its competing phases and elements may have used one too. Put on one zero, their energies agreed within 0.13 meV per atom in nine of ten, but about one magnetic run in fifty ended in another state."}, "notes": ["A learned potential took the relaxation's first steps, and DFT finished it. No distortion of lower symmetry was looked for, except any that an order of spins or orbitals brings, so the crystal may be unstable against one.", "The values with spin–orbit coupling rest on a further run, with no atom moved. All the others leave it out.", "The hull is built from a list of measured and predicted phases of these elements, in the same method. Most of those were relaxed by a learned potential and then loosely by DFT, which in a few left the potential's cell as it was.", "In our tests the cohesive energies of 22 transition metals missed by 0.4 eV per atom on average, and a compound carries its elements' errors in proportion.", "A label such as Te1 counts that element's sites, in the structure's order.", "Our list of phases has no other structure of this formula, so none was compared.", "Its two gaps alone don't show whether spin–orbit coupling has inverted the bands.", "r²SCAN+rVV10 puts Cu's and Ag's filled d levels too high, so such a compound's gap is typically 0.6 to 1.1 eV too narrow, and can close.", "With spin–orbit coupling a gap in r²SCAN+rVV10 is usually too narrow, unless the bands are inverted, so it needn't be nearer the real one than the gap without."], "caution": "Some of these results are doubtful; see the notes after them.", "structure": {"cell": {"a": 8.814, "b": 8.83, "c": 7.515, "beta": 125.11}, "sites": [["Ag", "4b", 0, 0.2282, 0], ["Hg", "2a", 0.5667, 0, 0.4969], ["Ge", "2a", 0.0344, 0, 0.4705], ["Te", "2a", 0.6693, 0, 0.2061], ["Te", "4b", 0.1261, 0.2315, 0.7309], ["Se", "2a", 0.1574, 0, 0.2616]], "relaxed_in": "r²SCAN+rVV10", "before_relaxation": {"source": "a calculated one from the Open Quantum Materials Database", "space_group": "Cm", "cell": {"a": 8.978, "b": 9.053, "c": 7.666, "beta": 125.23}, "sites": [["Ag", "4b", 0, 0.2374, 0], ["Hg", "2a", 0.4963, 0, 0.4886], ["Ge", "2a", 0.0037, 0, 0.4788], ["Te", "2a", 0.64, 0, 0.2282], ["Te", "4b", 0.1222, 0.2318, 0.7385], ["Se", "2a", 0.1102, 0, 0.2486]]}}, "values": {"formation_energy_eV_per_atom": -0.116, "energy_above_hull_meV_per_atom": 27, "cohesive_energy_eV_per_atom": 2.79, "band_gap_eV": 0.16, "gap_is_direct": true, "least_direct_gap_eV": 0.16, "density_g_per_cm3": 6.6, "volume_Å3_per_atom": 29.91, "magnetic_order": "none", "formation_energy_with_spin_orbit_eV_per_atom": -0.116, "band_gap_with_spin_orbit_eV": 0.05, "least_direct_gap_with_spin_orbit_eV": 0.08, "dimensions_of_bonding": 3, "is_polar": true, "nearest_neighbours_Å": {"Ge–Se": 2.37, "Ag–Se": 2.59, "Ge–Te": 2.62, "Hg–Te": 2.81}, "neighbours": {"Ag": "1 Se at 2.59 Å and 3 Te (1 at 2.72, 1 at 2.78 and 1 at 2.81 Å) [AgSeTe₃ tetrahedron, angles 95 to 124°]", "Hg": "3 Te (1 at 2.81 and 2 at 2.82 Å) and 1 Se at 2.97 Å [HgTe₃Se, with angles of 96, 111, 115 and 117°]", "Ge": "1 Se at 2.37 Å and 3 Te (2 at 2.62 and 1 at 2.64 Å) [GeSeTe₃ tetrahedron, angles 103 to 116°]", "Te1": "1 Ge at 2.64 Å, 2 Ag at 2.78 Å and 1 Hg at 2.81 Å", "Te2": "1 Ge at 2.62 Å, 2 Ag at 2.72 and 2.81 Å and 1 Hg at 2.82 Å", "Se": "1 Ge at 2.37 Å, 2 Ag at 2.59 Å and 1 Hg at 2.97 Å"}, "shortest_distances_of_other_pairs_Å": {"Ag–Ge": 3.93}, "lowest_mixture_of_other_formulas": [{"formula": "Hg2GeTe4", "space_group": "I-4", "share_of_atoms": 0.438, "formation_energy_eV_per_atom": -0.128, "structure_is_by_analogy": true}, {"formula": "Ag2Te", "space_group": "P2_1/c", "share_of_atoms": 0.375, "formation_energy_eV_per_atom": -0.081, "structure_is_from": "the Materials Project"}, {"formula": "GeSe2", "space_group": "I-42d", "share_of_atoms": 0.188, "formation_energy_eV_per_atom": -0.301, "structure_is_from": "the Materials Project"}], "energy_above_that_mixture_meV_per_atom": 27}, "notes_on_the_results": {"notes": ["With a gap as narrow as this crystal's, r²SCAN+rVV10 can put the wrong valley lowest, as it does in Ge.", "The crystal's relaxation moved far from the starting structure.", "Through its 3 Te and 1 Se, Ag shares corners with 4 Ag (Ag–Se/Te–Ag 102 to 119°), 4 Hg and 4 Ge. Through its 3 Te and 1 Se, Hg shares corners with 8 Ag and 4 Ge. Through its 3 Te and 1 Se, Ge shares corners with 8 Ag and 4 Hg.", "The formation energy is relative to fcc Ag, solid Hg, diamond Ge, trigonal Te and trigonal Se.", "No moments survive from a start with parallel spins.", "The band gap is direct, at Γ."]}, "run_times": {"relaxation_and_ground_state": ["The learned potential PET-MAD, first guess at the structure, which DFT may not use (8 atoms): 10 s on 4 vCPUs (AMD EPYC).", "r²SCAN+rVV10 single point, 5 runs (8 atoms): from 8 s (60 k-points, light settings) to 20 s (180 k-points) on 4 vCPUs (AMD EPYC), summing to 67 s.", "r²SCAN+rVV10 single point (8 atoms, 6×6×6 k-mesh): 8 s on 16 vCPUs (AMD EPYC).", "r²SCAN+rVV10 relaxation (8 atoms, 75 k-points, 8 steps): 14 s on 16 vCPUs (AMD EPYC).", "r²SCAN+rVV10 single point with band energies (8 atoms, 100 k-points, bands at 146 k-points): 20 s on 16 vCPUs (AMD EPYC).", "r²SCAN+rVV10 single point with band energies, 2 runs (8 atoms, 100 k-points): 13 s (bands at 5 k-points) and 14 s (bands at 10 k-points) on 4 vCPUs (AMD EPYC).", "r²SCAN+rVV10+SOC single point with band energies, 2 runs (8 atoms, 60 k-points): 19 s (bands at 10 k-points) and 25 s (with a search for the band edges over many further k-points) on 16 vCPUs (AMD EPYC).", "Together these used 30 vCPU-minutes."]}}